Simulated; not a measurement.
{"formula": "Cs2InSn2Br7", "space_group": "I4/mmm", "property": "refractive index and optical absorption", "method": {"name": "r²SCAN+rVV10 by independent particles, moved to HSE06's gap, without excitons, local fields, phonons or spin–orbit coupling", "program": "dft", "known_error": "In our tests on 54 crystals with direct gaps over 1.2 eV, it missed the refractive index measured below the gap by 3% on average, while Abbe numbers were about a quarter too high, and absorption near the edge was often only half the measured."}, "notes": ["The onsets share the error of HSE06's gap. In our tests on 31 oxides and halides of Zn, Cd, Ga, In, Ge, Sn or Sb, HSE06's gap was nearly always narrower than the measured one, by 0.55 eV on average.", "If this is a halide perovskite, its gap with the coupling is far too narrow: in our tests by 0.5 eV with germanium, and in static cubic cells by 1.1 to 2.1 with tin and 1.5 with lead.", "Coordinates of k are in the reciprocal axes of the conventional cell.", "The remaining notes are on the crystal's structure and ground state.", "The gap of a halide in r²SCAN+rVV10 is typically 25 to 35% too narrow, by our tests.", "With spin–orbit coupling a gap in r²SCAN+rVV10 is usually too narrow, so it needn't be nearer the real one than the gap without."], "caution": "Some of these results are doubtful; see the notes after them.", "values": {"refractive_index_at_long_wavelengths": 2.28, "electronic_permittivity": 5.22, "refractive_index_at_589_nm": 2.55, "refractive_index_at_589_nm_by_polarisation": {"across c": 2.67, "along c": 2.37}, "birefringence_at_long_wavelengths": 0.221, "birefringence_at_589_nm": 0.301, "abbe_number": null, "onset_of_direct_absorption_at_1_per_μm_eV": 1.43, "onset_above_band_gap_eV": 0.0, "onset_of_direct_absorption_at_10_per_μm_eV": 2.07, "direct_absorption_at_589_nm_per_μm": 11, "efficiency_of_an_ideal_solar_cell_0.5_μm_thick_by_direct_absorption_percent": 32.8}, "structure": {"cell": {"a": 5.728, "c": 28.979}, "sites": [["Cs", "4e", 0, 0, 0.1777], ["In", "2a", 0, 0, 0], ["Sn", "4e", 0, 0, 0.4005], ["Br", "2b", 0, 0, 0.5], ["Br", "4e", 0, 0, 0.2998], ["Br", "8g", 0, 0.5, 0.091]], "relaxed_in": "r²SCAN+rVV10", "starting_structure": "a calculated one from the Alexandria database"}, "ground_state": {"method": "r²SCAN+rVV10", "program": "dft", "energy_above_hull_meV_per_atom": 108, "magnetic_order": "none"}, "notes_on_the_results": {"notes": ["Every transition is moved up by 0.29 eV, which makes the least direct gap 1.43 eV, as in HSE06. That is also its band gap.", "The transition across r²SCAN+rVV10's least direct gap, at the zone-boundary point k = (0.5, 0.5, 0), is allowed: its Kane energy 2|p|²/m is 3.38 eV, as a mean over polarisations (5.1 across c and 0.00 along c). Another strong transition lies only 0.05 eV higher, and isn't counted.", "Some polarisation reaches 1 per μm at 1.43 eV, and at 2.22 eV all of them do, a spread of 0.79 eV. By axis, it is first reached at 1.43 eV across c and 2.22 eV along c.", "Up to 8 eV, the mean ε₂, smoothed by 0.1 eV, has peaks of 3.6 at 2.9 eV, 3.9 at 3.7 eV, 6.8 at 5.3 eV and 2.9 at 7.5 eV.", "Light of 589 nm lies above the direct gap, so the index there is the real part of a complex one, which we haven't tested and which can change fast with the wavelength. The mean index doesn't rise from 656 nm to 486, where it is 2.48 and 2.42, so it has no Abbe number.", "Sunlight (AM1.5G) offers 31.8 mA/cm² above the band gap of 1.43 eV, of which a film 500 nm thick on a mirror, with no reflection at its front, absorbs 31.6. With only the radiative loss of a perfect absorber with that gap, a film's efficiency would be 32.8%.", "Spin–orbit coupling, which is left out, narrows the least direct gap by 0.23 eV, and may move the onsets by as much."]}, "run_times": {"this_property": ["HSE06 single point with band energies (12 atoms, 49 k-points, bands at 3 k-points): 39 s on 16 vCPUs (Intel Xeon).", "r²SCAN+rVV10 single point with independent-particle optics (12 atoms, 49 k-points, 134 bands, k·p interpolation between the k-points): 1.8 min on 4 vCPUs (Intel Xeon).", "r²SCAN+rVV10 single point with independent-particle optics (12 atoms, 49 k-points, 1 k-point for the optics, 22 empty bands): 57 s on 4 vCPUs (Intel Xeon).", "Together these used 21 vCPU-minutes."]}}